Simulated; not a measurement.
{"material": "amorphous Ge₂₈Se₆₂S₁₀", "nominal_atomic_percent": {"Ge": 28.0, "S": 10.0, "Se": 62.0}, "how_its_cells_were_made": "A learned potential (a NEP) cooled 6 melts of about 100 atoms (starting temperature 1200 K) at 0.7 K/ps, under 0.3 GPa, and another, PET-MAD, annealed them. VASP, in r²SCAN+rVV10 without spin, then relaxed each glass's atoms and volume at 0 K. The melts were cooled under a load, which was chosen to bring six trial glasses near their measured densities. So fast a quench leaves more disorder than a real glass has, and the composition may really crystallise or unmix.", "cells": 6, "density": {"method": "The volume that VASP's r²SCAN+rVV10 gave after the learned potential's quench.", "known_error": "It was about 4% under the measured density in 32 chalcogenide glasses and films.", "g_per_cm3": 3.91}, "thermal_conductivity": {"method": "Calculated by the harmonic theory of Allen and Feldman, in r²SCAN+rVV10 without spin, by our plane-wave PAW DFT code. That relaxed each cell's atoms again at its volume, to 0.003 eV/Å, and found its force constants by perturbation theory, at 300 eV and Γ. They were interpolated to 4×4×4 wavevectors, with the long-ranged forces of the Born charges. A mode's diffusivity sums its couplings to the others by the heat flux, and we gave that sum's delta function a Gaussian's standard deviation of 0.43 to 0.44 meV, which is four spacings of the lower half of the modes. The modes have Bose–Einstein statistics, and the structure is frozen at every temperature. Anharmonicity, the long free paths of sound waves, any electrons' heat and a film's interfaces are left out.", "known_error": "It usually reads low, and it failed its check on changes. For about 35 chalcogenide glasses and films at room temperature, it gave a median of about 0.75 of the measured value, and 0.6 to 1.15 for eight in ten. Most bulk selenides read about 0.7, as did Ge₂Sb₂Te₅, the best-measured film, while one laboratory's films and two Te-rich glasses mostly read high. It followed the changes among bulk Ge–Ga–Se glasses, but among like tellurides it did worse than assuming none. Other temperatures are unchecked, and many such glasses soften or crystallise below 600 K.", "numerical_tests": "In tests on about ten chalcogenide cells, another k-point moved the value at 300 K by up to 4%, and the recommended 500 eV by about 1% at most. Leaving out the Born charges' forces lowered it by 2 to 6%. VASP's force constants, with our own sum, gave 7% more in one cell. Twice the atoms moved GeSe₂'s by −1 ± 3%.", "cautions": ["Some of these results are doubtful; see the notes after them."], "at_300_k_w_per_m_k": 0.138, "its_standard_error_over_the_cells": 0.006, "by_cell_at_300_k_w_per_m_k": {"1": 0.129, "2": 0.148, "3": 0.132, "4": 0.116, "5": 0.154, "6": 0.149}, "thermal_diffusivity_at_300_k_mm2_per_s": 0.11, "by_temperature_w_per_m_k": {"100 K": 0.122, "150 K": 0.131, "200 K": 0.135, "250 K": 0.137, "300 K": 0.138, "400 K": 0.139, "500 K": 0.14, "600 K": 0.14}, "notes_on_the_results": {"cautions": ["In cell 4, some interpolated modes away from Γ are imaginary, and are left out."]}}, "minimum_thermal_conductivity": {"method": "Cahill and Pohl's formula, for comparison, with the speeds of sound from Voigt's averages of VASP's r²SCAN+rVV10 elastic constants. For those a learned potential proposed how the ions follow a strain.", "known_error": "It reads high. For about 35 chalcogenides, the value at 300 K was a median 1.3 times the measured one, and 1.1 to 2.1 for eight in ten. Such cells' Young's moduli average about 14% under the measured ones, so the speeds are probably a little low.", "longitudinal_and_transverse_speeds_km_per_s": [2.11, 1.15], "at_300_k_w_per_m_k": 0.25, "at_high_temperature_w_per_m_k": 0.25}, "thermodynamics": {"method": "Our harmonic sums over the same r²SCAN+rVV10 modes of our DFT code, at constant volume.", "known_error": "They weren't checked against measurements. They leave out anharmonicity, expansion, the glass transition and the configurational entropy.", "heat_capacity_j_per_g_k": {"100 K": 0.221, "150 K": 0.27, "200 K": 0.297, "250 K": 0.312, "300 K": 0.321, "400 K": 0.33, "500 K": 0.335, "600 K": 0.338}, "vibrational_entropy_at_300_k_j_per_k_and_mole_of_atoms": 38.8, "zero_point_energy_mev_per_atom": 30.6}, "vibrations": {"method": "Our sums over the same harmonic r²SCAN+rVV10 modes and Allen–Feldman diffusivities of our DFT code, with the cells pooled. A participation ratio is 1 where all atoms share a mode's energy equally.", "known_error": "They weren't checked against measurements. In four cells of various glasses, VASP's wavenumbers agreed within about 5 cm⁻¹ (root mean square). So small a cell describes the lowest band poorly, and overstates a localised mode's participation ratio.", "columns": ["per cent of the modes", "their mean diffusivity in mm²/s", "per cent of the conductivity at 300 K", "their mean participation ratio at Γ", "per cent of the infrared intensity at Γ, by the Born charges of every cell"], "by_wavenumber_per_cm": {"0 to 50": [14.7, 0.3, 42.8, 0.42, 0.4], "50 to 100": [24.0, 0.153, 35.6, 0.43, 2.9], "100 to 150": [15.8, 0.076, 11.4, 0.33, 4.4], "150 to 200": [6.4, 0.016, 0.9, 0.12, 3.0], "200 to 250": [10.3, 0.016, 1.5, 0.11, 17.8], "250 to 300": [17.0, 0.042, 6.0, 0.18, 37.5], "300 to 350": [6.4, 0.023, 1.2, 0.12, 13.8], "350 to 400": [4.1, 0.015, 0.5, 0.04, 16.9], "400 to 450": [1.4, 0.006, 0.1, 0.03, 3.3]}}, "dielectric_response": {"method": "Perturbation theory in r²SCAN+rVV10 by our DFT code, on one shifted k-point, with the ions' part from the harmonic modes at Γ. One soft mode can dominate that part in a cell, so these are medians over every cell.", "known_error": "These weren't checked against measurements, and defect levels in a quenched cell's gap can inflate them. In 99 chalcogenide cells the electronic constant was a median 6% above that of a method in VASP, and the static one 9%. In cell 2, the program warned that the k-points may be too few for this response.", "electronic_dielectric_constant": 5.8, "static_dielectric_constant": 7.68, "mean_born_charges_e": {"Ge": 2.38, "S": -1.42, "Se": -0.84}}, "run_times": ["r²SCAN+rVV10 relaxation, perturbation theory with a field and Allen–Feldman sums in our DFT code, 6 runs (100 atoms): 961 to 1,158 s each on 16 vCPUs (AMD EPYC)."]}